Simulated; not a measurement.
{"formula": "CsCuF6", "space_group": "R-3m", "property": "spin–orbit splittings at the band edges", "method": {"name": "r²SCAN with spin–orbit coupling", "program": "dft", "known_error": "In our tests on 11 semiconductors with no atom heavier than tellurium, r²SCAN's split-off energies were typically 5% under the measured ones (in Carrier and Wei, arXiv:cond-mat/0403409), while its gaps are usually too narrow, and its spin splittings have had only one test against measurement (Sakano et al., arXiv:1205.3005)."}, "notes": ["The bands, and so the gap, were made self-consistent with spin–orbit coupling, with no atom moved.", "The crystal has an inversion, which with time reversal keeps every level twofold, so no band's spins are split.", "Coordinates of k are in the reciprocal axes of the conventional cell.", "The remaining notes are on the crystal's structure and ground state.", "In our tests on oxides and fluorides of Cu or Ag that is beyond divalent, the gap in r²SCAN was typically 45 to 65% narrower than HSE06's, which may itself be too wide."], "values": {"r²SCAN_gap_without_the_coupling_eV": 1.11, "r²SCAN_gap_with_the_coupling_eV": 1.11, "valence_top_at": "Γ", "conduction_bottom_at": "zone-boundary point k = (0.5, 0.5, 0)", "valence_spin_splitting_meV": 0, "valence_spin_splitting_coefficient_α_eV_Å": 0, "conduction_spin_splitting_meV": 0, "conduction_spin_splitting_coefficient_α_eV_Å": 0}, "structure": {"cell": {"a": 7.752, "c": 7.795}, "sites": [["Cs", "3a", 0, 0, 0], ["Cu", "3b", 0, 0, 0.5], ["F", "18h", 0.1066, 0.8934, 0.6314]], "relaxed_in": "r²SCAN", "starting_structure": "a calculated one from the Alexandria database"}, "ground_state": {"method": "r²SCAN", "program": "dft", "energy_above_hull_meV_per_atom": 35, "magnetic_order": "none"}, "notes_on_the_results": {"notes": ["Without the coupling, neither edge is a threefold level that lies clear of the other bands, so no split-off energy is given.", "The remaining notes are on the crystal's structure and ground state.", "Another structure of this formula, one from Alexandria in space group R-3m too but with its atoms arranged differently, lies 10 meV per atom below the crystal."]}, "run_times": {"this_property": ["r²SCAN+SOC single point with band energies (8 atoms, 80 k-points, with a search for the band edges over many further k-points): 18 s on 16 vCPUs (Intel Xeon)."]}}